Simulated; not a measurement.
{"formula": "Mo2FeB2", "space_group": "Immm", "property": "altermagnetism and spin splitting", "method": {"name": "r²SCAN", "program": "dft", "known_error": "Its classing of a given order agreed with a second analysis for all 137 antiferromagnets in our tests, so it is as sure as the calculated order and structure."}, "notes": ["The remaining notes are on the crystal's structure and ground state.", "r²SCAN puts the magnetic metals Cr, Fe and Co too low in energy beside many of their compounds, so one that has been made can seem unstable, most of all where that element is among its competing phases.", "A non-collinear magnetic order, of which none was calculated, may be lower.", "r²SCAN can give a metal moments that are too large, or that the real one lacks, and can choose the wrong order."], "caution": "The crystal's structure or ground state is in some doubt; see the notes after the results.", "values": {"is_altermagnet": false, "largest_spin_moment_within_a_sphere_μB": 1.82}, "structure": {"cell": {"a": 3.122, "b": 4.645, "c": 7.141}, "sites": [["Mo", "4i", 0, 0, 0.2968], ["Fe", "2b", 0, 0.5, 0.5], ["B", "4g", 0, 0.3042, 0]], "relaxed_in": "r²SCAN", "starting_structure": "a calculated one from the Open Quantum Materials Database"}, "ground_state": {"method": "r²SCAN", "program": "dft", "energy_above_hull_meV_per_atom": 41, "magnetic_order": "antiferromagnetic"}, "notes_on_the_results": {"notes": ["In the calculated order, spins are parallel out to 3.12 Å, and opposed in half of the Fe–Fe pairs at 4.54 Å and in all at 4.65 Å. The real crystal's pattern can be another.", "It isn't an altermagnet, since a translation takes one spin's atoms to the other's, which makes the two spins' bands the same at every k-point. None of the orders that were searched is one.", "The remaining notes are on the crystal's structure and ground state.", "The crystal lies 41 meV per atom above another structure of this formula, one from the Materials Project in space group P4/mbm.", "In its magnetic order, a distortion strains the crystal by up to 0.2% and shifts atoms by up to 0.01 Å, which is averaged out in the structure that is given."]}}